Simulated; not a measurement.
{"formula": "CaSn4Se5", "space_group": "Immm", "property": "effective masses", "method": {"name": "r²SCAN+rVV10 without spin–orbit coupling or phonons, as the bare bands' conductivity masses, averaged over each edge's carriers at 300 K", "program": "The DFT code and BoltzTraP2 26.3.1"}, "notes": ["A carrier's mass is the harmonic mean over directions.", "The distance to the next band is the least at one k-point, among the states within 0.1 eV of the edge.", "Spin–orbit coupling on its heavy atoms can change the masses markedly.", "Coordinates of k are in the reciprocal axes of the conventional cell.", "The remaining notes are on the crystal's structure and ground state.", "The ground state's two gaps alone don't show whether spin–orbit coupling has inverted the bands."], "caution": "Some of these results are doubtful; see the notes after them.", "values": {"electron_mass_mₑ": 0.2, "electron_masses_by_direction_mₑ": {"along b": 0.1, "along c": 0.31, "along a": 0.41}, "electron_density_of_states_mass_mₑ": 0.36, "effective_density_of_conduction_states_at_300_K_per_cm3": 5.4e+18, "conduction_bottom_at": "zone-boundary point k = (0.5, 0.5, 0)", "distance_to_the_next_conduction_band_eV": 0.33, "hole_mass_mₑ": 0.11, "hole_masses_by_direction_mₑ": {"along b": 0.063, "along a": 0.15, "along c": 0.22}, "hole_density_of_states_mass_mₑ": 0.18, "effective_density_of_valence_states_at_300_K_per_cm3": 2e+18, "valence_top_at": "near k = (0, 0.48, 0)", "distance_to_the_next_valence_band_eV": 0.68}, "structure": {"cell": {"a": 4.233, "b": 5.978, "c": 21.229}, "sites": [["Ca", "2a", 0, 0, 0], ["Sn", "4i", 0, 0, 0.2007], ["Sn", "4i", 0, 0, 0.4007], ["Se", "2d", 0.5, 0, 0.5], ["Se", "4j", 0.5, 0, 0.0977], ["Se", "4j", 0.5, 0, 0.2997]], "relaxed_in": "r²SCAN+rVV10", "starting_structure": "a calculated one from the Alexandria database"}, "ground_state": {"method": "r²SCAN+rVV10", "program": "dft", "energy_above_hull_meV_per_atom": 51, "magnetic_order": "none"}, "notes_on_the_results": {"notes": ["Spin–orbit coupling may invert these bands, which would make these masses false.", "The gap of these bands, 0.14 eV, is well under HSE06's with spin–orbit coupling, 0.24, so a light band's mass is probably too light.", "The remaining notes are on the crystal's structure and ground state.", "In r²SCAN+rVV10, a gap as narrow as this crystal's is often half the real one, or less."], "on_the_method": {"known_error": "These bands' gap is far from HSE06's, which our tests don't cover, and a light band's mass can then be off by a factor of two or more."}}, "run_times": {"this_property": ["r²SCAN+rVV10 single point with band energies, 6 runs (10 atoms, 96 k-points): from 11 s (bands at 48 k-points) to 45 s (bands at 320 k-points) on 16 vCPUs, summing to 2.7 min.", "BoltzTraP2, band interpolation and Boltzmann transport (10 atoms, 3 bands, 679 irreducible k-points): 27 s on 4 vCPUs (Intel Xeon).", "Together these used 44 vCPU-minutes."]}}